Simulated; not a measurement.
{"formula": "CsTlPbBr6", "space_group": "P312", "property": "orbital make-up of the electronic states", "method": {"name": "r²SCAN+rVV10, with Löwdin's projections of the states", "program": "our DFT code", "known_error": "In our tests on 61 crystals, our DFT code and VASP agreed within 0.05 eV on a centre and 1 point on a share nine times in ten, but another choice of orbitals often changes a share by 10 to 60% of itself, and typically moves a centre by 0.1 eV, or by 0.3 for an early metal's d and 0.7 for a metal's p."}, "notes": ["Our DFT code projects the states on free atoms' orbitals, made orthogonal by Löwdin's method, and our own script averages over energy, so counts and shares are approximate.", "A shell's centre is the mean energy of the middle 80% of its filled states, over all its element's atoms, and its marks are the means around their 10% and 90% points. Its count includes its share of the bonds, so a formally empty shell has one too.", "Energies are from the valence-band top, and states are counted down to −17 eV. A shell may have gaps between its marks, so its centre is a mean and needn't be a level. Weight in a distant band can pull a mark far out, and the centre too.", "The shares of the highest filled and the lowest empty state are means over any states that are degenerate with them. Those within 0.3 eV can differ, since a flatter band nearby can outweigh that state.", "The rest of the states lies in shells that aren't named, such as most elements' outer s, or in no orbital, as between the atoms. Most metals' empty p shells aren't projected on, so their neighbours' counts and shares take in part of that weight.", "The empty d shell of Cs isn't projected on, so the other atoms' shares take in part of that weight.", "These states are calculated without spin–orbit coupling, which would split Br 4p, Cs 5p, Pb 6p and Tl 6p.", "The remaining notes are on the crystal's structure and ground state.", "The gap of a halide in r²SCAN+rVV10 is typically 25 to 35% too narrow, by our tests."], "structure": {"cell": {"a": 7.585, "c": 7.463}, "sites": [["Cs", "1a", 0, 0, 0], ["Tl", "1d", "1/3", "2/3", 0.5], ["Pb", "1f", "2/3", "1/3", 0.5], ["Br", "6l", 0.0255, 0.3917, 0.2782]], "relaxed_in": "r²SCAN+rVV10", "starting_structure": "a calculated one from the Alexandria database"}, "values": {"filled_shells": {"Cs 5p": {"electrons_per_atom": 6.0, "centre_eV": -6.75, "lower_mark_eV": -6.9, "upper_mark_eV": -6.6}, "Tl 6s": {"electrons_per_atom": 1.1, "centre_eV": -5.71, "lower_mark_eV": -11.0, "upper_mark_eV": -5.4}, "Tl 6p": {"electrons_per_atom": 1.4, "centre_eV": null, "lower_mark_eV": null, "upper_mark_eV": -2.2}, "Pb 6s": {"electrons_per_atom": 2.0, "centre_eV": -6.09, "lower_mark_eV": -7.2, "upper_mark_eV": -0.1}, "Pb 6p": {"electrons_per_atom": 1.3, "centre_eV": null, "lower_mark_eV": null, "upper_mark_eV": -1.5}, "Br 4p": {"electrons_per_atom": 5.4, "centre_eV": -1.36, "lower_mark_eV": -3.1, "upper_mark_eV": -0.6}}, "shares_within_0.3_eV_of_the_valence_band_top_percent": {"Br 4p": 82, "Pb 6s": 17, "the rest": 1}, "shares_within_0.3_eV_of_the_conduction_band_bottom_percent": {"Br 4p": 54, "Tl 6s": 40, "the rest": 5}, "shares_of_the_highest_filled_state_percent": {"Br 4p": 82, "Pb 6s": 17, "the rest": 1}, "shares_of_the_lowest_empty_state_percent": {"Br 4p": 50, "Tl 6s": 38, "Pb 6s": 1, "the rest": 11}}, "ground_state": {"method": "r²SCAN+rVV10", "program": "our DFT code", "energy_above_hull_meV_per_atom": 65, "magnetic_order": "none"}, "notes_on_the_results": {"notes": ["Part of Tl 6p lies far down, among the s bands, which pull its lower mark down to −13.9 eV, and can pull its centre too, which comes out at −6.17 eV, so neither is given as a value.", "Part of Pb 6p lies far down, among the s bands, which pull its lower mark down to −13.5 eV, and can pull its centre too, which comes out at −3.31 eV, so neither is given as a value.", "The highest energy at which Cs 5p holds most of the states is −6.56 eV, and the next band begins 1.00 eV above that."]}, "run_times": {"this_property": ["Our DFT code, r²SCAN+rVV10 single point with density of states (9 atoms, 4×4×4 k-mesh, 648-point k-mesh for the density of states): 32 s on 16 vCPUs (Intel Xeon)."]}}